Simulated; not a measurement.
{"formula": "Mg6SeS5", "space_group": "C2/m", "property": "effective masses", "method": {"name": "r²SCAN without spin–orbit coupling or phonons, as the bare bands' conductivity masses, averaged over each edge's carriers at 300 K", "program": "The DFT code and BoltzTraP2 26.3.1", "known_error": "In our tests against HSE06 with spin–orbit coupling, r²SCAN's mean masses were 8% off for the electrons of 12 semiconductors and 13% off for the holes of nine, which were mostly too light."}, "notes": ["A carrier's mass is the harmonic mean over directions.", "The distance to the next band is the least at one k-point, among the states within 0.1 eV of the edge.", "Coordinates of k are in the reciprocal axes of the conventional cell.", "The remaining notes are on the crystal's structure and ground state.", "The gap in r²SCAN is typically 20 to 30% too narrow, by our tests."], "values": {"electron_mass_mₑ": 0.35, "electron_masses_by_direction_mₑ": {"at 16° from the normal to the bc plane": 0.35, "along b": 0.35, "at 16° from c": 0.35}, "electron_density_of_states_mass_mₑ": 0.75, "effective_density_of_conduction_states_at_300_K_per_cm3": 1.6e+19, "conduction_bottom_at": "zone-boundary point k = (0.5, 0.5, −0.5)", "distance_to_the_next_conduction_band_eV": 1.36, "hole_mass_mₑ": 1.0, "hole_masses_by_direction_mₑ": {"at 7° from the normal to the bc plane": 0.73, "at 7° from c": 1.3, "along b": 1.4}, "hole_density_of_states_mass_mₑ": 2.6, "effective_density_of_valence_states_at_300_K_per_cm3": 1.1e+20, "valence_top_at": "Γ", "distance_to_the_next_valence_band_eV": 0.0}, "structure": {"cell": {"a": 6.431, "b": 11.138, "c": 6.429, "beta": 109.48}, "sites": [["Mg", "4i", 0.2569, 0, 0.7463], ["Mg", "8j", 0.245, 0.3293, 0.7474], ["Se", "2a", 0, 0, 0], ["S", "2d", 0, 0.5, 0.5], ["S", "4g", 0, 0.3336, 0], ["S", "4h", 0, 0.1667, 0.5]], "relaxed_in": "r²SCAN", "starting_structure": "a calculated one from the Alexandria database"}, "ground_state": {"method": "r²SCAN", "program": "dft", "energy_above_hull_meV_per_atom": 9, "magnetic_order": "none"}, "run_times": {"this_property": ["r²SCAN single point with band energies, 5 runs (12 atoms, 36 k-points): from 8 s (bands at 320 k-points) to 16 s (bands at 280 k-points) on 16 vCPUs, summing to 54 s.", "BoltzTraP2, band interpolation and Boltzmann transport (12 atoms, 4 bands, 588 irreducible k-points): 8 s on 4 vCPUs (AMD EPYC).", "Together these used 15 vCPU-minutes."]}}